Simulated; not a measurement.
{"property": "capture of carriers at a defect's level", "host": "α-quartz SiO₂", "formula": "SiO2", "space_group": "P3_221", "defect": "Ir on a site of Si", "symbol": "Ir_Si", "level": "(+1/0)", "method": "Every value is calculated by DFT, and not measured, in our plane-wave PAW DFT code. Each is under its method's name: the screened hybrid HSE06; DD-r²SCAN, which is r²SCAN with a share of 1/ε∞ = 0.417 of unscreened exact exchange; the middle-range hybrid HISS; or plain r²SCAN, whose gap is too narrow. The cell has 144 sites, on r²SCAN's lattice, with one mean-value k-point and smooth cutoffs centred on 510 eV (HSE06 and HISS) and 570 eV (DD-r²SCAN and r²SCAN). Each charge's start came from a search of many sites, shapes and spins in r²SCAN and HSE06. HSE06 relaxed those starts. To find two states that a downhill path joins, one charge's structure is then given the other charge and relaxed. Each method relaxed both states at those spins, and followed each along the line through the minima, with closed shells kept unpolarised. Lower electronic states were searched for at both minima's structures, and not at the other points. The points take a looser SCF tolerance than the default, which moved a test's energy by under 0.2 meV. Where the carrier leaves its orbital on the defect, the difference of the two curves is extended as a straight line. Levels have Kumagai and Oba's correction (Phys. Rev. B 89, 195205), and count from that method's own band edges. The ions beyond the cell are added, as a second vibration that a point charge displaces, to the relaxation energies, Huang–Rhys factors, light, barriers and cross-sections. Cross-sections follow Alkauskas, Yan and Van de Walle (Phys. Rev. B 90, 075202), on each method's anharmonic curves. All take HSE06's electron–phonon coupling with the bands within 26 meV of the edge, uncorrected for the cell's charge, and a point charge's Sommerfeld factor at HSE06's harmonic mean mass. That analysis is by our own code. There is no spin–orbit coupling, dispersion term, vibrational entropy or narrowing of the gap by vibrations.", "lab_check": {"result": "This kind missed most of the marks that were set before it was compared with measurements. Only its levels passed. The figures are HSE06's, mostly for Si, Ge and GaN, and no gate oxide or silicon nitride was checked.", "levels": "Passed in HSE06 and DD-r²SCAN, and missed in the other two. 55 of 57 were found, and missed by 0.13 eV on average (10% of the gap), and by up to 0.67. DD-r²SCAN's missed by 0.13, HISS's by 0.18 and r²SCAN's by 0.28. Differences within a host missed by 0.14 eV, which is 90% of their mean size, though those over 0.2 eV had the right sign in 93% of pairs. The only three in oxides (Ga₂O₃ and ZnO) were all about 0.4 eV too shallow (34 to 71% of their depth). HSE06's gaps of GaN and AlN are 8% too narrow, and the other hybrids' 5 to 16% too wide. Oxides' gaps may be further off.", "relaxation_energies": "Missed. 20 were too large by 0.17 eV on average (53% of the measured mean), as an offset and not a factor, and the other hybrids' were larger still. In GaN about 0.07 eV of that comes from how the measured ones are defined. Changes within a host were good to 28%, and those over 0.1 eV had the right sign in 96% of pairs. Ten phonon energies were 37% too low, largely as they leave out the ions beyond the cell.", "light": "Missed. All 16 energies were too low, by 0.45 eV on average (17%; DD-r²SCAN's missed by 12% and HISS's by 11%) and by up to 1.3 in ZnO, though changes over 0.2 eV within a host all had the right sign. Ten widths in GaN were within 11% on average, but their order was unreliable.", "cross_sections": "Missed badly. 30 of 44 got a value. The 16 that release under three times their relaxation energy were off by a median factor of 10, and by up to 10⁵. The other 14 were off by a median factor of about 6,000, and by up to 10¹⁰ or more, nearly all too low, as were all 7 at attractive centres.", "barriers": "Missed. The cross-sections' own had a value for only 11, which missed by 0.02 eV on average, or as much as their size. Of the 16 classical barriers on the curves, 8 were under 0.1 eV, and the rest were 0.12 to 2.3 eV. So a high barrier or a small cross-section here doesn't show that the real capture is slow."}, "known_error": "A random sample, of 69 levels of 25 defects, was repeated in HSE06 in a cell about twice as large, at one k-point. In gaps over 2 eV the levels moved by 0.3% of the gap on average, the relaxation energies by 1.5% of their mean and the barriers by 5% of theirs. In narrower gaps those were 1.3%, 7% and 27%, the last mostly in a few cases. Cross-sections typically moved under twofold, but at worst by over 10⁵ (in Ge). By the later, fuller set of those repeats, about one in nine distances between the minima, and one in seven Huang–Rhys factors, moved by 10% or more. Searching 26 crossings in all coordinates changed their barriers by about 20% of their mean, and lowered 5 by over 0.1 eV. In a small cell, VASP's HSE06 repeated 172 sums of the two relaxation energies to 0.3% of their mean in the wider gaps, and to 0.5% in the narrower. In one more it ended in another electronic state, and was 55% higher. A barrier that rests on an extended curve is rough. Searching 47 defects again, with three times the random moves, found a state that was over 0.1 eV lower at 5 of their 154 stable charges (3%), all in oxides.", "definitions": "Q is the mass-weighted distance along the straight line from the higher charge's minimum (x = 0) to the lower's (x = 1). A charge's relaxation energy is its energy at the other's structure above its own minimum. Its phonon energy is from the cell's curvature along Q about that minimum, and its Huang–Rhys factor counts the phonons in its relaxation. A barrier on the curves is the least classical energy at which the two states meet, with the carrier at its band's edge. Tunnelling or a crossing off the line can make a real activation energy far lower, and a repulsive centre's field adds to it. Marcus's is (released − λ)²/4λ, for the mean relaxation energy λ, where the two are within twofold. A capture is inverted if it releases more than the final charge's relaxation energy. Light's energies are vertical ones, between the level and that band's edge. They're given where they lie in the gap and both charges keep the carrier on the defect, and don't show that it glows. A width is at half height, for a Gaussian. It takes one vibration along the line for all those in the cell, and so is narrower than they would give wherever soft and stiff ones both take part. A cross-section is for direct capture by many phonons alone, into one final structure, and is the coefficient over √(3kT/m), with the density-of-states mass. It leaves out capture through excited or hydrogen-like states, other vibrations, Auger capture and light, so a real one can be far larger. The carrier is taken to be in its band, though many oxides trap holes by themselves. A host's atom between the sites, with an empty site beside it, has sometimes just swung aside by about 1 Å, with its bonds whole. A small v is a vacancy.", "notes_with_values_in_HSE06_unless_they_name_another_method": ["Some of these results are doubtful; see the notes after them."], "band_gap_eV": {"HSE06": 7.82, "DD-r²SCAN": 10.58, "HISS": 8.97, "r²SCAN": 6.61}, "level_above_valence_band_eV": {"HSE06": 2.51, "DD-r²SCAN": 3.8, "HISS": 2.95, "r²SCAN": 1.82}, "distance_between_the_minima_u½Å": {"HSE06": 4.09, "DD-r²SCAN": 4.27, "HISS": 4.33, "r²SCAN": 3.87}, "longest_move_of_an_atom_Å": {"HSE06": 0.34, "DD-r²SCAN": 0.35, "HISS": 0.35, "r²SCAN": 0.32}, "part_of_each_relaxation_energy_from_ions_beyond_the_cell_eV": 0.33, "states": [{"charge": 1, "net_spin_μB": 0, "structure_in_HSE06": "One Ir lies on a 4-fold site of Si, with 4 O at 1.78 to 1.88 Å.", "relaxation_energy_eV": {"HSE06": 1.25, "DD-r²SCAN": 1.4, "HISS": 1.37, "r²SCAN": 1.12}, "phonon_energy_meV": {"HSE06": 21, "DD-r²SCAN": 22, "HISS": 21, "r²SCAN": 21}, "Huang_Rhys_factor": {"HSE06": 46.0, "DD-r²SCAN": 52.0, "HISS": 51.0, "r²SCAN": 40.0}}, {"charge": 0, "net_spin_μB": 1, "structure_in_HSE06": "One Ir lies on a 4-fold site of Si, with 4 O at 1.85 to 1.91 Å.", "relaxation_energy_eV": {"HSE06": 1.5, "DD-r²SCAN": 1.67, "HISS": 1.63, "r²SCAN": 1.37}, "phonon_energy_meV": {"HSE06": 27, "DD-r²SCAN": 28, "HISS": 27, "r²SCAN": 27}, "Huang_Rhys_factor": {"HSE06": 46.0, "DD-r²SCAN": 51.0, "HISS": 51.0, "r²SCAN": 42.0}}], "electron_capture": {"reaction": "Ir_Si(+1) + e⁻ → Ir_Si(0)", "centre": "attractive", "energy_released_eV": {"HSE06": 5.31, "DD-r²SCAN": 6.78, "HISS": 6.03, "r²SCAN": 4.79}, "barrier_rests_on_an_extended_curve_in": "HSE06, DD-r²SCAN, HISS and r²SCAN", "barrier_on_the_curves_eV": {"HSE06": "over 2.5", "DD-r²SCAN": "over 2.5", "HISS": "over 2.5", "r²SCAN": "over 2.5"}, "Marcus's_barrier_eV": {"HSE06": "over 2.5", "DD-r²SCAN": "over 2.5", "HISS": "over 2.5", "r²SCAN": "over 2.5"}, "emitted_light_eV": {"HSE06": 3.82, "DD-r²SCAN": 5.11, "HISS": 4.4, "r²SCAN": 3.42}, "its_width_at_0_K_eV": {"HSE06": 0.58, "HISS": 0.59, "r²SCAN": 0.57}, "absorbed_light_that_frees_the_carrier_eV": {"HSE06": 6.56, "DD-r²SCAN": 8.18, "HISS": 7.4, "r²SCAN": 5.91}, "doubts_on_the_cross_section": "In HSE06 the capture releases over three times its relaxation energy, where one vibration gives far too little, and other routes usually take over. An attractive centre often captures much faster through its hydrogen-like states.", "direct_multiphonon_cross_section_at_300_K_cm²": {"HSE06": "under 1e-24", "DD-r²SCAN": "under 1e-24", "HISS": "under 1e-24", "r²SCAN": "under 1e-24"}, "in_HSE06": {"coupling_eV_per_u½Å": 0.026, "coupling_taken_at": "Ir_Si(0)", "Sommerfeld_factor_at_300_K": 25.0}}, "hole_capture": {"reaction": "Ir_Si(0) + h⁺ → Ir_Si(+1)", "centre": "neutral", "energy_released_eV": {"HSE06": 2.51, "DD-r²SCAN": 3.8, "HISS": 2.95, "r²SCAN": 1.82}, "Marcus's_barrier_eV": {"HSE06": 0.23, "DD-r²SCAN": 0.84, "HISS": 0.35, "r²SCAN": 0.07}, "emitted_light_eV": {"HSE06": 1.26, "DD-r²SCAN": 2.4, "HISS": 1.58, "r²SCAN": 0.7}, "its_width_at_0_K_eV": {"HSE06": 0.56, "DD-r²SCAN": 0.58, "HISS": 0.57, "r²SCAN": 0.55}, "absorbed_light_that_frees_the_carrier_eV": {"HSE06": 4.01, "DD-r²SCAN": 5.47, "HISS": 4.58, "r²SCAN": 3.19}, "direct_multiphonon_cross_section_at_300_K_cm²": {"HSE06": 9.9e-19, "DD-r²SCAN": "under 1e-24", "HISS": 3.6e-20, "r²SCAN": 1.3e-16}, "in_HSE06": {"coupling_eV_per_u½Å": 0.0059, "coupling_taken_at": "Ir_Si(+1)", "Sommerfeld_factor_at_300_K": 1.0, "coefficient_at_300_K_cm³_per_s": 5.6e-12, "cross_section_cm²": {"150 K": 6.3e-19, "450 K": 1.9e-18}, "its_activation_energy_near_300_K_eV": 0.03}}, "agreement_between_methods": {"the_level_lies": {"in the gap's lower half": "HSE06, DD-r²SCAN, HISS and r²SCAN"}, "the_lower_barrier_on_the_curves_is": {"the hole's": "HSE06, DD-r²SCAN, HISS and r²SCAN"}, "the_electron's_capture_is": {"inverted": "HSE06, DD-r²SCAN, HISS and r²SCAN"}, "the_hole's_capture_is": {"inverted": "HSE06, DD-r²SCAN, HISS and r²SCAN"}, "range_of_λ_among_the_hybrids_as_percent_of_its_mean": 11}, "atoms_in_HSE06": {"orbital_that_takes_the_carrier": "By Löwdin's projections at x = 0.5 and one k-point, which can make like atoms differ, it has 53% on Ir1 (mostly d), 12% on O3 (mostly p), 12% on O1 (mostly p), 10% on O4 (mostly p) and 7% on O2 (mostly p), and 0% on the half of the atoms that is furthest from the defect.", "bonds_and_near_distances_that_change_most_Å_from_+1_to_0": ["O3–Ir1 1.825 → 1.906", "O1–Ir1 1.779 → 1.852", "O3–Si1 1.687 → 1.619", "Si3–O1 1.689 → 1.637", "Si2–O2 1.678 → 1.637", "Si4–O4 1.656 → 1.621"], "columns": "atom | place at x = 0, in Å from the defect's middle | move to x = 1, in Å | moments at x = 0 and 1, in μB | Bader charges likewise", "nearest_atoms": ["Ir1 | 0.00 0.00 0.00 | 0.08 -0.10 0.11 | 0.00 0.66 | 2.06 1.78", "O1 | 0.07 -1.32 -1.19 | 0.02 0.22 -0.25 | 0.00 0.05 | -1.13 -1.27", "O2 | -0.76 -0.42 1.60 | -0.02 -0.14 0.09 | 0.00 0.05 | -1.16 -1.28", "O3 | -0.03 1.67 -0.74 | 0.09 -0.15 -0.17 | 0.00 0.09 | -1.14 -1.28", "O4 | 1.58 0.58 0.84 | -0.07 0.11 0.25 | 0.00 0.09 | -1.18 -1.27", "Si1 | -1.27 2.13 -1.78 | 0.09 -0.09 -0.01 | 0.00 0.01 | 3.33 3.33", "Si2 | -2.36 -0.20 2.04 | 0.02 -0.04 0.01 | 0.00 0.01 | 3.33 3.34", "Si3 | 1.26 -2.38 -1.76 | -0.09 0.10 -0.04 | 0.00 0.01 | 3.34 3.33", "Si4 | 2.58 -0.14 1.93 | 0.00 0.03 0.07 | 0.00 0.01 | 3.34 3.33"]}, "curves_in_HSE06": {"columns": "x | Q in u½Å | the cell's energy in eV above its own minimum, of Ir_Si(+1) | of Ir_Si(0). Brackets mark a point that the curve leaves out, as one charge's electrons are changing their state there or before it, and a dash one that wasn't obtained.", "points": ["-1.60 | -6.56 | 2.620 | –", "-1.21 | -4.95 | 1.422 | –", "-0.81 | -3.32 | 0.614 | –", "-0.39 | -1.61 | 0.141 | (1.699)", "0.00 | 0.00 | 0.000 | 1.165", "0.25 | 1.02 | 0.056 | 0.707", "0.50 | 2.05 | 0.226 | 0.332", "0.75 | 3.07 | 0.512 | 0.087", "1.00 | 4.09 | 0.918 | 0.000", "1.32 | 5.41 | 1.627 | 0.155", "1.63 | 6.65 | 2.531 | 0.618", "1.93 | 7.89 | 3.679 | 1.411", "2.24 | 9.17 | (5.162) | 2.599"]}, "host_crystal": {"primitive_cell_Å": ["4.9192 0.0000 0.0000", "-2.4596 4.2602 0.0000", "0.0000 0.0000 5.4160"], "supercell_matrix": [[-2, 1, 0], [-2, -3, 0], [2, 1, 2]], "nearest_image_Å": 13, "means_over_directions_in_r²SCAN": {"optical_permittivity": 2.4, "static_permittivity": 4.5, "mean_longitudinal_optical_phonon_meV": 124}, "masses_of_one_band_and_valley_in_HSE06": {"electron": {"density_of_states": 0.49, "harmonic_mean": 0.49}, "hole": {"density_of_states": 4.2, "harmonic_mean": 3.0}}}, "notes_on_the_results": {"notes_with_values_in_HSE06_unless_they_name_another_method": ["At the other charge's structure Ir_Si(+1) has a lower electronic state than the one whose values are given: by 0.09 eV in DD-r²SCAN (net spin 0 μB).", "This Ir_Si(0) lies 0.14 eV above the lowest that was found at that charge, which has a net spin of 3 μB against this one's 1. The level between the two charges' lowest states is at 2.37 eV from the valence band's edge.", "One carrier changes the net spin by only 1 μB, so no single capture joins the two charges' lowest states.", "In DD-r²SCAN the carrier changes its orbital on the defect between the minima. The curves keep to one orbital, so barriers beyond that change are less sure.", "A level that involves a strongly relaxed state can depend on the cell. "]}, "run_times": ["HSE06 relaxation and search for lower electronic states in our DFT code, 4 runs (144 atoms): 27 to 45 s each on one H200.", "HSE06 in our DFT code: both charges' relaxations, the points of both curves, and the searches for lower electronic states (144 atoms): 208 s on one H200.", "HSE06 relaxation of the perfect supercell, and band edges in the primitive cell, in our DFT code (144 atoms): 15 s on one H200.", "HSE06 electron–phonon couplings with the band edges in our DFT code (144 atoms): 113 s on one H200.", "DD-r²SCAN in our DFT code: both charges' relaxations, the points of both curves, and the searches for lower electronic states (144 atoms): 393 s on one H200.", "DD-r²SCAN relaxation of the perfect supercell, and band edges in the primitive cell, in our DFT code (144 atoms): 16 s on one H200.", "HISS in our DFT code: both charges' relaxations, the points of both curves, and the searches for lower electronic states (144 atoms): 213 s on one H200.", "HISS relaxation of the perfect supercell, and band edges in the primitive cell, in our DFT code (144 atoms): 24 s on one H200.", "r²SCAN in our DFT code: both charges' relaxations, the points of both curves, and the searches for lower electronic states (144 atoms): 729 s on 32 vCPUs (AMD EPYC).", "r²SCAN relaxation of the perfect supercell, and band edges in the primitive cell, in our DFT code (144 atoms): 10 s on 32 vCPUs (AMD EPYC)."]}